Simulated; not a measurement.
{"step": "Mo(NH2)F5* + H* → Mo(NH2)F4* + HF*", "face": "β-Mo₂N(001)", "about": "Part of a network of reactions for the thermal atomic layer deposition of Mo2N on itself. The slab was cut from the crystal at rev-vdW-DF2's lattice (a = 4.244, c = 7.987 Å), and is 10.3 Å thick, with its lowest 67% of atoms held and Mo and N outermost. In rev-vdW-DF2 it had the lowest surface energy of 12 endings with the film's own formula, of 8 low-index faces that aren't polar, each in its smallest cell. In rev-vdW-DF2's tests of this slab with Cl, CO and an adatom, a finer k-mesh than the energies' moved an energy of adsorption by up to 0.03 eV (1.3%), a wider cell (where the site was the same) by 0.01 eV (0.4%), and more held layers by 0.01 eV (0.6%), where the percentages are of those energies' mean size. In rev-vdW-DF2 3.5% of the bulk crystal's phonon modes are imaginary, down to 125i cm⁻¹, so it may distort, though this slab didn't. By that functional's static energies this ending would take up more N wherever the film is stable, so a lone fragment here binds to a face that would probably be partly covered. Vibrations are taken on a rigid slab, so by the reduced mass the stretch of a bond to one of its N, other than H's, can be a quarter or more too low. The film is taken to be this form of the crystal, though it may grow in another, or be amorphous.", "method": "Plane-wave PAW DFT in our DFT code. rev-vdW-DF2 made the structures and vibrations, from starts that learned potentials proposed, and r²SCAN+rVV10, optB88-vdW and RPBE are single points on those structures. optB88-vdW is close kin to rev-vdW-DF2, so their agreement shows little, and RPBE has no dispersion, so it binds large fragments too weakly. A star marks what is adsorbed. Each fragment is alone in its cell on a clean face, where a film that grows is crowded and rough. Energies are electronic, with no zero-point energy unless they say so. The slab is Mo72N36, with its lowest 72 atoms held, in a cell of 1.08 nm² by 27.5 Å, with a dipole correction. Its k-mesh is 2×2 shifted for structures and 3×3 shifted for energies, which are extrapolated from a Gaussian smearing of 0.2 eV. Each energy had a search for lower electronic states. rev-vdW-DF2's also tested for a magnet, and the other methods have spin only where it found one. Wavenumbers are with the slab held still, so by the reduced mass the stretch of a bond to one of its atoms is too low, by up to about half where that atom is much the lighter. Reactants and products are each at their lowest found, and apart, from runs that aren't among those timed here. Atoms count as bonded within 1.22 times the sum of their covalent radii plus 0.1 Å, and hollows of different stacking aren't told apart.", "search": "The learned potential PET-MAD began 36 scans and 80 guesses with the bonds half made, and refined the lowest, which it also tried at 24 other places. Another learned potential climbed from 32 copies of the lowest tops. DFT tried 3 of the lowest paths, and a lower one may exist. Moves between sites and conformers are taken to be faster than the step. One calculator jumped between all these structures, which is the likely cause of any warning on its trajectory's energy.", "known_errors": ["Against 15 barriers of small molecules on Ru, Rh, Ir and NiAl, derived from measurements (three are those of functionals that match molecular beams, one of them RPBE), the mean absolute error was 0.41 eV (46% of the mean size) in rev-vdW-DF2, 0.50 (55%) in r²SCAN+rVV10, 0.35 (39%) in optB88-vdW and 0.16 (18%) in RPBE. On average rev-vdW-DF2 put the 7 from the gas 0.56 eV (77%) too low, the 5 splittings on the surface 0.29 eV (31%) too low and the 3 recombinations 0.28 eV (22%) too high. In rev-vdW-DF2, 29 differences between them of over 0.2 eV (0.87 on average) were 58% off, and 86% had the right sign. So rev-vdW-DF2 missed our pass mark (0.2 eV and 25%, with differences under 50% off and 85% right in sign). RPBE met it. Trends between faces are barely tested. No measured case had a halogen, a precursor or a large ligand, or was on Mo or a silicide.", "In all 26 whole reactions that were checked against tabulated enthalpies (of metal halides, carbonyls and RuO₄), all four methods put the way from the gaseous precursor to the film too far uphill, by a mean 1.6 to 1.9 eV a molecule (47% to 57% of the mean size). Their spread doesn't show this error, and how it's shared among the steps is unknown.", "A random 162 steps were searched again on PET-MAD alone, about three times as hard and from another seed. In rev-vdW-DF2 its top was over 0.1 eV lower (about 14% of a typical barrier) in 24, and that much higher in 11. Only 10 of the lower ones were converged saddles that lead to the products, and those were at most 0.5 eV lower.", "As a test of the program alone, VASP made r²SCAN+rVV10 single points on the same structures for 1099 steps of smaller fragments without spin. Its barriers differed from our DFT code's by a mean 0.004 eV (0.6% of their mean size), and by at most 0.03."], "outcome": "The top is a saddle that was converged on DFT's forces, with a negative curvature along its mode. DFT relaxations from its two sides gave the structures before and after it. Those could stop at 0.05 eV/Å, so either may be a shelf and no true minimum.", "top_above_the_reactants_eV": {"rev-vdW-DF2": 1.06, "r²SCAN+rVV10": 1.36, "optB88-vdW": 1.14, "RPBE": 1.44, "range": "0.38 eV, 30% of their mean size (0.30 eV without RPBE)"}, "reaction_energy_eV": {"rev-vdW-DF2": -0.81, "r²SCAN+rVV10": -0.78, "optB88-vdW": -0.71, "RPBE": -0.77, "range": "0.10 eV, 13% of their mean size (0.10 eV without RPBE)", "signs": "agree"}, "rates": {"about": "By transition-state theory, at kT/h over the highest in free energy of the top and the two sides, with no tunnelling, diffusion or count of equivalent paths. Where two fragments meet, a constant is per site, and is to be multiplied by both coverages. The adsorbate's atoms vibrate harmonically on a rigid slab, with imaginary modes and those under 50 cm⁻¹ raised to that, which understates the entropy of what is loosely bound.", "°C": [200, 300, 400], "forward": {"rev-vdW-DF2_zero_point_change_to_the_top_eV": -0.03, "rev-vdW-DF2_prefactor_over_the_top_at_300_°C_per_s": "8.3e+11", "log10_rate_constant_per_s": {"rev-vdW-DF2": [0.9, 2.8, 4.2], "r²SCAN+rVV10": [-2.3, 0.2, 1.9], "optB88-vdW": [0.0, 2.1, 3.6], "RPBE": [-3.2, -0.5, 1.4], "range": [4.1, 3.3, 2.8], "range_without_RPBE": [3.2, 2.6, 2.3]}}, "backward": {"rev-vdW-DF2_zero_point_change_to_the_top_eV": -0.12, "rev-vdW-DF2_prefactor_over_the_top_at_300_°C_per_s": "1.1e+12", "log10_rate_constant_per_s": {"rev-vdW-DF2": [-6.5, -3.3, -1.0], "r²SCAN+rVV10": [-9.5, -5.8, -3.1], "optB88-vdW": [-6.4, -3.1, -0.9], "RPBE": [-10.2, -6.3, -3.5], "range": [3.8, 3.2, 2.6], "range_without_RPBE": [3.1, 2.7, 2.2]}}}, "in_rev-vdW-DF2": {"apart": {"Mo(NH2)F5*": "Mo to 2 Mo; F to 1 Mo (×3); N to 1 Mo", "H*": "H to 4 Mo", "Mo(NH2)F4*": "Mo to 4 Mo; F to 1 Mo (×3); N to 1 Mo", "HF*": "F to 1 Mo"}, "along_the_path": {"before": {"eV_against_the_top_on_the_structures_mesh": -0.98, "parting_Mo1–F6_Å": 1.94, "forming_F6–H10_Å": 2.64, "bonded": "Mo to 4 Mo and 1 N; F to 1 Mo (×3); N to 1 Mo; H to 3 Mo"}, "top": {"eV_against_the_top_on_the_structures_mesh": 0.0, "parting_Mo1–F6_Å": 2.24, "forming_F6–H10_Å": 1.2, "bonded": "Mo to 4 Mo and 1 N; F to 1 Mo (×3); N to 1 Mo"}, "after": {"eV_against_the_top_on_the_structures_mesh": -1.53, "parting_Mo1–F6_Å": 4.49, "forming_F6–H10_Å": 1.01, "bonded": "Mo to 4 Mo and 1 N; F to 1 Mo (×4); N to 1 Mo"}}, "at_the_top": {"bonds_to_the_slab_Å": {"Mo1–N(s)": [2.15], "Mo1–Mo(s)": [2.64, 2.86, 3.31, 3.41], "F2–Mo(s)": [2.15], "F3–Mo(s)": [2.11], "F5–Mo(s)": [2.1], "N7–Mo(s)": [2.15]}, "own_bonds_Å": {"Mo1–F2": 2.06, "Mo1–F3": 2.18, "Mo1–F4": 1.91, "Mo1–F5": 2.03, "Mo1–F6": 2.24, "Mo1–N7": 2.09, "F6–H10": 1.2}, "bader_charge_e": -1.29, "bader_charges_e": {"Mo1": 2.08, "F2": -0.66, "F3": -0.69, "F4": -0.61, "F5": -0.64, "F6": -0.67, "N7": -1.12}, "work_function_eV": {"clean": 4.15, "with_it": 5.14}, "d_band_centre_of_the_bonded_atoms_when_clean_eV": -0.3, "largest_move_of_a_slab_atom_Å": 0.26, "wavenumbers_cm-1": "898i 80 103 113 159 178 191 201 226 271 280 306 319 338 350 376 398 411 424 460 480 543 614 648 694 796 821 1476 3356 3449", "structure_Å": "Mo1 0.00 0.00 1.81; F2 1.16 -1.70 1.72; F3 -1.33 -1.73 1.79; F4 0.11 -0.03 3.72; F5 1.87 0.78 1.86; F6 -0.09 2.20 2.21; N7 -1.98 0.66 1.84; H8 -2.12 1.49 2.42; H9 -2.60 -0.09 2.15; H10 -0.18 2.73 1.14; Mo(s) -1.70 0.97 -0.27; Mo(s) 1.37 -2.05 -0.39; N(s) -0.20 -0.60 -0.24; Mo(s) -1.71 -2.11 -0.25; Mo(s) 1.40 1.00 -0.18"}}, "doubts": ["Some of these results are doubtful; see the notes after them."], "notes_on_the_results": {"doubts": ["Mo(NH2)F5* has a moment in r²SCAN+rVV10 that differs from rev-vdW-DF2's by over 2 μB, so that energy may include the slab's own magnetism.", "Mo(NH2)F4* has a moment in r²SCAN+rVV10 that differs from rev-vdW-DF2's by over 2 μB, so that energy may include the slab's own magnetism."]}, "run_times": ["a search for a fragment's poses with the learned potential PET-MAD (117 atoms): 1,730 s on 16 vCPUs (Intel Xeon).", "a search for a step's saddles with the learned potential PET-MAD (118 atoms): 4,490 s on 16 vCPUs (AMD EPYC).", "rev-vdW-DF2 search for a saddle and its ends in our DFT code, with the learned potential PET-MAD choosing the steps (118 atoms): 1,781 s on 16 vCPUs (AMD EPYC).", "rev-vdW-DF2 relaxation of a slab in our DFT code (108 atoms): 56 s on 16 vCPUs (AMD EPYC).", "rev-vdW-DF2 single point on a slab in our DFT code, with a search for lower electronic states, 3 runs (108 to 118 atoms): 31 to 1,487 s each on 16 vCPUs (AMD EPYC, Intel Xeon).", "r²SCAN+rVV10 single point on a slab in our DFT code, with a search for lower electronic states, 2 runs (108 to 118 atoms): 227 to 452 s each on 16 vCPUs (AMD EPYC, Intel Xeon).", "optB88-vdW single point on a slab in our DFT code, with a search for lower electronic states, 2 runs (108 to 118 atoms): 95 to 158 s each on 16 vCPUs (Intel Xeon).", "RPBE single point on a slab in our DFT code, with a search for lower electronic states, 2 runs (108 to 118 atoms): 122 s each on 16 vCPUs (Intel Xeon).", "searches for saddles and their ends with a learned potential, and not DFT (118 atoms): 28 s on one shared H100.", "rev-vdW-DF2 force constants of an adsorbate by finite differences in our DFT code, 2 runs (118 atoms): 516 to 2,000 s each on 16 vCPUs (AMD EPYC, Intel Xeon)."]}